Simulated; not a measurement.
{"formula": "Li5Mn3O8", "space_group": "P1", "property": "altermagnetism and spin splitting", "method": {"name": "r²SCAN+U (U = 1.7 eV on Mn)", "program": "dft", "known_error": "Its classing of a given order agreed with a second analysis for all 137 antiferromagnets in our tests, so it is as sure as the calculated order and structure."}, "notes": ["These values belong to the calculated collinear order, which may well not be the real one, and another order would have others.", "The remaining notes are on the crystal's structure and ground state.", "In our tests on oxides, the gap in r²SCAN with a U missed measured ones by 0.5 eV on average, and was about as often too wide as too narrow.", "r²SCAN+U can choose the wrong magnetic order, or give one to a crystal that really has none."], "values": {"is_altermagnet": false, "largest_spin_moment_within_a_sphere_μB": 3.32}, "structure": {"cell": {"a": 4.915, "b": 4.999, "c": 5.846, "alpha": 91.32, "beta": 91.3, "gamma": 108.51}, "sites": [["Li", "1a", 0, 0, 0], ["Li", "1a", -0.0009, 0.493, 0.7628], ["Li", "1a", 0.0022, 0.0053, 0.5312], ["Li", "1a", 0.4828, 0.9887, 0.7776], ["Li", "1a", 0.5112, 0.0043, 0.2616], ["Mn", "1a", 0.0061, 0.51, 0.2577], ["Mn", "1a", 0.5002, 0.5019, 0.5167], ["Mn", "1a", 0.5009, 0.499, 0.0037], ["O", "1a", 0.2515, 0.7334, 0.4949], ["O", "1a", 0.2535, 0.7212, 0.0289], ["O", "1a", 0.2658, 0.2902, 0.2543], ["O", "1a", 0.2664, 0.2533, 0.7848], ["O", "1a", 0.7126, 0.7245, 0.7727], ["O", "1a", 0.7522, 0.2805, 0.025], ["O", "1a", 0.7682, 0.2908, 0.4846], ["O", "1a", 0.7679, 0.7388, 0.2386]], "relaxed_in": "r²SCAN+U (U = 1.7 eV on Mn)", "starting_structure": "a calculated one from the Alexandria database"}, "ground_state": {"method": "r²SCAN+U", "program": "dft", "energy_above_hull_meV_per_atom": 30, "magnetic_order": "antiferromagnetic"}, "notes_on_the_results": {"notes": ["In the calculated order, spins are opposed in all of the Mn1–Mn2 pairs at 2.84 Å and in none of the Mn2–Mn3 pairs at 2.85 Å. An element's sites are numbered as they come in the structure. The real crystal's pattern can be another.", "It isn't an altermagnet, since a translation takes one spin's atoms to the other's, which makes the two spins' bands the same at every k-point. None of the orders that were searched is one."]}}